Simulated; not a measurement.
{"formula": "TaNbMo3", "space_group": "C2/m", "property": "relaxed structure and formation energy", "method": {"name": "r²SCAN", "program": "dft", "known_error": "On alloys and other crystals with few anions or none in our tests, it missed measured formation enthalpies by 0.05 eV per atom and volumes by 1.5% on average. Its competing phases and elements may have used any of our builds. Put on one zero, their energies agreed within 0.13 meV per atom in nine of ten, but about one magnetic run in fifty ended in another state."}, "notes": ["A learned potential took the relaxation's first steps, and DFT finished it. No distortion of lower symmetry was looked for, except any that an order of spins or orbitals brings, so the crystal may be unstable against one.", "The values with spin–orbit coupling rest on a further run, with no atom moved. All the others leave it out.", "The hull is built from a list of measured and predicted phases of these elements, in the same method. Most of those were relaxed by a learned potential and then loosely by DFT, which in a few left the potential's cell as it was.", "In our tests the cohesive energies of 22 transition metals missed by 0.4 eV per atom on average, and a compound carries its elements' errors in proportion.", "The states at the Fermi level are averaged over about 0.1 eV.", "A label such as Mo1 counts that element's sites, in the structure's order.", "The formation energy is relative to bcc Ta, bcc Nb and bcc Mo.", "Our list of phases has no other structure of this formula, so none was compared."], "values": {"formation_energy_eV_per_atom": -0.105, "energy_above_hull_meV_per_atom": 59, "cohesive_energy_eV_per_atom": 6.36, "band_gap_eV": 0.0, "states_at_fermi_level_per_eV_per_atom": 0.5, "unenhanced_sommerfeld_coefficient_mJ_per_K2_per_mol_of_atoms": 1.17, "density_g_per_cm3": 11.35, "volume_Å3_per_atom": 16.44, "magnetic_order": "none", "formation_energy_with_spin_orbit_eV_per_atom": -0.108, "band_gap_with_spin_orbit_eV": 0.0, "states_at_fermi_level_with_spin_orbit_per_eV_per_atom": 0.5, "dimensions_of_bonding": 3, "is_polar": false, "nearest_neighbours_Å": {"Mo–Mo": 2.74, "Nb–Mo": 2.74, "Ta–Mo": 2.75}, "neighbours": {"Ta": "11 Mo (5 at 2.75 to 2.80 and 6 at 3.18 to 3.21 Å), 2 Nb at 2.80 Å and 1 Ta at 2.81 Å", "Nb": "11 Mo (5 at 2.74 to 2.79 and 6 at 3.19 to 3.23 Å), 1 Nb at 2.78 Å and 2 Ta at 2.80 Å", "Mo1": "5 Nb (1 at 2.74, 2 at 2.76 and 2 at 3.22 Å), 7 Mo (4 at 2.75 to 2.79 and 3 at 3.21 to 3.22 Å) and 2 Ta at 2.77 and 3.20 Å", "Mo2": "6 Mo (2 at 2.77, 1 at 2.78 and 3 at 2.79 Å), 4 Nb (1 at 2.79, 1 at 3.19 and 2 at 3.20 Å) and 4 Ta (1 at 2.80 and 3 at 3.18 Å)", "Mo3": "7 Mo (4 at 2.74 to 2.78 and 3 at 3.22 to 3.23 Å), 5 Ta (1 at 2.75, 2 at 2.77 and 2 at 3.21 Å) and 2 Nb at 2.76 and 3.23 Å"}, "lowest_mixture_of_other_formulas": [{"formula": "Nb4Mo5", "space_group": "P-3m1", "share_of_atoms": 0.45, "formation_energy_eV_per_atom": -0.133, "structure_is_by_analogy": true}, {"formula": "TaMo2", "space_group": "I4/mmm", "share_of_atoms": 0.3, "formation_energy_eV_per_atom": -0.182, "structure_is_from": "OQMD"}, {"formula": "Ta2Mo3", "space_group": "I4/mmm", "share_of_atoms": 0.25, "formation_energy_eV_per_atom": -0.199, "structure_is_from": "Alexandria"}], "energy_above_that_mixture_meV_per_atom": 59}, "structure": {"cell": {"a": 9.577, "b": 4.54, "c": 7.863, "beta": 105.91}, "sites": [["Ta", "4i", 0.0532, 0, 0.3502], ["Nb", "4i", 0.4467, 0, 0.1479], ["Mo", "4i", 0.149, 0, 0.0486], ["Mo", "4i", 0.2502, 0, 0.7484], ["Mo", "4i", 0.3515, 0, 0.4494]], "relaxed_in": "r²SCAN", "before_relaxation": {"source": "a calculated one from the Alexandria database", "space_group": "C2/m", "cell": {"a": 9.597, "b": 4.556, "c": 7.921, "beta": 105.92}, "sites": [["Ta", "4i", 0.0531, 0, 0.3502], ["Nb", "4i", 0.4468, 0, 0.148], ["Mo", "4i", 0.149, 0, 0.0486], ["Mo", "4i", 0.25, 0, 0.7484], ["Mo", "4i", 0.3513, 0, 0.4496]]}}, "notes_on_the_results": {"notes": ["No lower state came from starting with parallel or opposed spins."]}, "run_times": {"relaxation_and_ground_state": ["The learned potential PET-MAD, first guess at the structure, which DFT may not use (10 atoms): 12 s on 4 vCPUs (AMD EPYC).", "r²SCAN single point, 4 runs (10 atoms): from 10 s (64 k-points, spin-polarised) to 14 s (240 k-points, light settings) on 4 vCPUs (AMD EPYC), summing to 48 s.", "r²SCAN single point, 9 runs: from 7 s (10 atoms, 200 k-points, spin-polarised, light settings) to 20 s (20 atoms, 120 k-points, spin-polarised, light settings) on 16 vCPUs (AMD EPYC), summing to 1.9 min.", "r²SCAN relaxation, 2 runs (10 atoms): 12 s (240 k-points, 6 steps) and 14 s (576 k-points, 5 steps) on 16 vCPUs (AMD EPYC).", "r²SCAN single point with band energies (10 atoms, 288 k-points, bands at 369 k-points): 16 s on 16 vCPUs (AMD EPYC).", "r²SCAN single point with density of states (10 atoms, 147 k-points, 1,176-point k-mesh for the density of states): 6 s on 16 vCPUs (AMD EPYC).", "r²SCAN+SOC single point with density of states (10 atoms, 147 k-points, 1,176-point k-mesh for the density of states): 48 s on 16 vCPUs (AMD EPYC).", "Together these used 61 vCPU-minutes."]}}